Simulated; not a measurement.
{"material": "amorphous SiO₂/largely crystalline HfO₂ with an oxide layer of 50% Ca and 50% Na", "family": "dipole layers between amorphous silica and largely crystalline hafnia", "design": {"dopant": "Na", "codopant": "Ca", "share": 50}, "added_cations_1e14_per_cm2": {"Ca": 3.63, "Na": 3.63}, "method": "Learned potentials made this structure. NEP89 quenched the two films, and PET-MAD relaxed them, and then, with every mass set to 25 u, melted the middle of the stack at 5000 K, held it at 3200 K for 4.5 ps, cooled it to 1400 K in 9 ps and then to 100 K, and relaxed it. r²SCAN at 500 eV (PAW, Γ point, dipole correction) then relaxed it for up to 12 steps, towards 0.12 eV/Å. Atoms tagged 0 stayed where the potentials put them, and those tagged 2 moved as one body. The undoped stacks' and crystalline oxides' values were calculated beforehand in the DFT code, with the same PAW files. A threshold shift is the vacuum step of a blank, which is the same stack with a layer of HfO₂, less this stack's.", "check_against_measurements": "This method missed its check: for six elements, differences between mean shifts were 0.32 V off, where 0.25 was allowed and predicting no change gives 0.44. That supports a large change's direction, and not its size. The other quantities are unchecked. No measured shift was compared for Ca. No measured shift was compared for Na.", "limits": "There is no silicon channel, gate metal or fixed charge, and the layer was put at the interface by hand. The potentials have no explicit long-range electrostatics. PET-MAD's energies favour large dipoles more than r²SCAN's do, so it probably exaggerates differences between layers. The slab's free faces can set its gap. The melt's height is fixed by an assumed volume for each oxide, which the added thickness mostly repeats.", "note": "This is one small glass. Its step scatters from glass to glass by 0.6 to 1.2 V, depending on the layer, so only the mean of many is a prediction. A state's shares are as the DFT code divides it among the atoms, and another division would give other shares.", "zero_of_the_shifts": "The blank only adds HfO₂ to HfO₂, which should shift nothing, yet its vacuum step lies 0.26 ± 0.05 V from that of the stack with no layer, for an unknown cause. So the zero of these shifts is unsure by about that much, and those from the blank were mostly more negative than the measured ones.", "threshold_shift_of_all_cells_V": {"mean": -1.185, "standard_error": 0.087, "cells": 128, "mean_from_the_stack_with_no_layer": -0.92}, "r2SCAN": {"vacuum_step_hafnia_less_silica_eV": -1.32, "slab_gap_eV": 4.132, "highest_filled_state_shares": {"Si": 0.03, "O": 0.95, "Hf": 0.01, "Ca": 0.01, "Na": 0.0}, "lowest_empty_state_shares": {"Si": 0.0, "O": 0.39, "Hf": 0.61, "Ca": 0.0, "Na": 0.0}, "threshold_shift_V": -0.655, "largest_force_left_eV_per_angstrom": 0.103, "dopants": {"Ca": {"effective_coordination_number": 4.92, "oxygen_bond_angstrom": 2.32, "share_of_its_oxygens_on_Si": 0.62, "share_of_its_oxygens_on_Hf": 0.5}, "Na": {"effective_coordination_number": 4.51, "oxygen_bond_angstrom": 2.415, "share_of_its_oxygens_on_Si": 0.83, "share_of_its_oxygens_on_Hf": 0.28}}, "Si_O_Si_bridges": 42, "oxygens_on_one_Si": 12, "O_O_bonds": 0}, "structure_from_the_learned_potentials": {"cell_angstrom": [10.5, 10.5, 28.0], "elements": "Si Si O O O Si O Si Si O O Si O O Si O O O O O O Si O O Si Si Si Si O O O Si O O O O Si O Si O O O O O Si O O O Si O O Si O Si O O Si O O O Si O Si O O O O O Si O Si O O O O Hf O Hf O Hf O O Hf O Hf Hf O O Hf O O O Hf O Hf O Hf O O O Hf O Hf O Hf Hf O Hf O O O O O O O O O O O O Hf O O O O Hf Hf O O Hf O O O Hf Hf Hf O Hf O O Hf O O O Ca O Ca O O Na Na Na Na Ca O O Ca O", "tags": "01101100010001111011011010111101100111011111110010010011101000001100010021211111222212222112121221111122111221211121212122121212122221222111221111111111111111", "positions_angstrom": [[5.265, 9.789, 6.138], [7.64, 5.707, 9.206], [9.918, 5.689, 14.691], [4.364, 3.748, 6.542], [8.63, 5.03, 10.325], [10.328, 8.886, 14.063], [2.082, 4.79, 7.193], [4.171, 7.804, 8.151], [0.012, 1.104, 6.864], [1.344, 1.064, 11.668], [4.382, 6.175, 7.87], [0.307, 8.926, 5.873], [2.952, 1.602, 7.347], [8.372, 3.242, 15.402], [9.894, 9.197, 11.0], [9.853, 2.615, 10.46], [7.185, 9.869, 17.182], [5.263, 8.869, 7.515], [0.52, 4.78, 11.437], [9.387, 0.222, 11.256], [6.665, 4.502, 8.663], [3.966, 8.005, 11.288], [1.814, 2.928, 9.084], [0.81, 10.486, 5.976], [10.239, 1.578, 11.664], [8.231, 9.89, 6.11], [0.783, 6.357, 15.183], [6.599, 6.91, 11.658], [0.376, 10.346, 14.113], [10.074, 2.408, 13.019], [0.596, 0.721, 8.363], [5.395, 2.626, 12.446], [4.047, 3.813, 12.531], [3.448, 6.298, 5.502], [4.139, 8.991, 5.212], [5.76, 5.553, 11.984], [2.098, 10.276, 11.023], [4.782, 1.277, 12.957], [2.056, 1.378, 8.681], [3.138, 9.288, 11.859], [9.236, 8.363, 9.751], [9.892, 8.491, 12.477], [7.792, 6.997, 12.645], [6.004, 2.83, 10.924], [10.079, 4.224, 10.272], [0.979, 9.187, 10.584], [1.498, 8.148, 5.082], [10.365, 4.466, 8.669], [6.825, 3.544, 14.873], [6.758, 9.815, 5.451], [2.825, 8.132, 7.292], [5.619, 3.561, 9.528], [8.307, 6.558, 7.962], [2.994, 7.885, 5.685], [3.953, 8.073, 9.698], [2.844, 0.421, 9.725], [4.302, 5.082, 11.512], [8.932, 0.849, 6.501], [1.021, 7.788, 14.353], [9.318, 9.075, 5.184], [3.603, 5.219, 6.762], [0.397, 2.699, 6.754], [4.455, 2.186, 7.149], [5.073, 0.924, 6.312], [4.346, 4.519, 9.991], [3.378, 6.476, 11.688], [5.297, 2.321, 8.548], [10.45, 8.149, 7.291], [1.056, 3.74, 7.863], [5.469, 8.127, 11.874], [9.045, 8.014, 8.121], [8.076, 9.159, 7.543], [2.011, 5.684, 22.858], [2.107, 5.506, 14.78], [9.006, 5.684, 22.855], [8.899, 8.704, 17.306], [3.687, 7.202, 17.101], [3.798, 5.897, 18.774], [9.245, 7.169, 18.694], [7.048, 0.511, 18.854], [9.0, 2.874, 22.914], [2.005, 0.433, 22.864], [0.258, 1.725, 22.492], [0.262, 0.472, 20.909], [8.905, 3.5, 17.368], [9.013, 9.563, 21.395], [9.011, 0.435, 22.866], [0.257, 3.198, 21.106], [3.759, 6.974, 22.491], [6.364, 5.08, 14.828], [5.538, 7.066, 18.797], [5.508, 8.124, 22.918], [7.331, 6.058, 18.759], [5.504, 0.433, 22.851], [2.104, 8.435, 17.589], [7.266, 0.466, 20.908], [2.009, 4.311, 21.387], [9.041, 4.608, 19.225], [1.721, 2.649, 15.471], [2.043, 9.773, 19.24], [5.541, 3.196, 17.724], [5.44, 9.749, 19.207], [9.004, 4.309, 21.389], [7.244, 5.72, 20.908], [0.359, 5.828, 18.727], [3.715, 0.636, 18.742], [0.35, 9.558, 17.315], [5.502, 4.313, 21.391], [2.011, 2.876, 22.915], [7.377, 7.353, 17.11], [2.009, 8.126, 22.917], [5.527, 8.032, 15.273], [0.799, 6.904, 16.785], [7.464, 2.246, 18.024], [7.263, 8.444, 21.106], [9.979, 1.754, 17.472], [5.504, 5.682, 22.869], [8.95, 10.01, 19.159], [3.746, 0.464, 20.903], [2.015, 7.106, 19.066], [5.509, 9.555, 21.387], [5.501, 2.874, 22.915], [2.076, 4.567, 19.201], [3.76, 8.44, 21.098], [6.726, 3.05, 13.31], [3.754, 1.724, 22.484], [2.151, 3.27, 17.282], [3.756, 3.188, 21.09], [5.453, 4.578, 19.299], [7.258, 6.973, 22.493], [0.262, 8.444, 21.096], [0.263, 5.721, 20.904], [7.251, 3.194, 21.096], [0.326, 0.505, 18.757], [0.261, 6.977, 22.486], [2.01, 9.562, 21.389], [3.763, 5.717, 20.907], [5.485, 8.445, 17.175], [0.297, 4.358, 17.311], [1.89, 1.788, 18.728], [7.254, 1.727, 22.487], [9.014, 8.124, 22.918], [3.843, 2.028, 17.266], [7.169, 4.672, 17.375], [4.311, 5.978, 15.217], [9.162, 8.623, 15.233], [7.719, 6.82, 14.84], [6.804, 6.835, 10.039], [3.85, 4.554, 17.201], [3.815, 1.542, 15.037], [8.73, 4.625, 12.836], [5.546, 9.731, 13.55], [1.007, 6.853, 12.069], [10.199, 1.585, 15.104], [5.385, 1.751, 19.166], [3.711, 9.747, 17.205], [1.463, 3.771, 13.412], [5.791, 2.689, 15.761]]}, "structure_after_r2SCAN": {"cell_angstrom": [10.5, 10.5, 28.0], "elements": "Si Si O O O Si O Si Si O O Si O O Si O O O O O O Si O O Si Si Si Si O O O Si O O O O Si O Si O O O O O Si O O O Si O O Si O Si O O Si O O O Si O Si O O O O O Si O Si O O O O Hf O Hf O Hf O O Hf O Hf Hf O O Hf O O O Hf O Hf O Hf O O O Hf O Hf O Hf Hf O Hf O O O O O O O O O O O O Hf O O O O Hf Hf O O Hf O O O Hf Hf Hf O Hf O O Hf O O O Ca O Ca O O Na Na Na Na Ca O O Ca O", "tags": "01101100010001111011011010111101100111011111110010010011101000001100010021211111222212222112121221111122111221211121212122121212122221222111221111111111111111", "positions_angstrom": [[5.265, 9.789, 6.138], [7.621, 5.722, 9.196], [9.586, 5.711, 14.682], [4.364, 3.748, 6.542], [8.605, 5.046, 10.314], [10.116, 8.857, 14.019], [2.082, 4.79, 7.193], [4.171, 7.804, 8.151], [0.012, 1.104, 6.864], [1.262, 1.085, 11.661], [4.382, 6.175, 7.87], [0.307, 8.926, 5.873], [2.952, 1.602, 7.347], [8.109, 3.223, 15.312], [9.843, 9.191, 10.975], [9.786, 2.599, 10.385], [6.879, 9.848, 17.043], [5.263, 8.869, 7.515], [0.488, 4.726, 11.416], [9.31, 0.21, 11.193], [6.665, 4.502, 8.663], [3.89, 8.007, 11.269], [1.812, 2.926, 9.084], [0.81, 10.486, 5.976], [10.143, 1.567, 11.599], [8.231, 9.89, 6.11], [0.505, 6.288, 15.103], [6.516, 6.89, 11.608], [0.18, 10.313, 14.065], [9.931, 2.405, 12.939], [0.596, 0.721, 8.363], [5.194, 2.601, 12.375], [3.896, 3.825, 12.434], [3.448, 6.298, 5.502], [4.139, 8.991, 5.212], [5.664, 5.53, 11.877], [2.05, 10.296, 11.04], [4.504, 1.269, 12.843], [2.056, 1.378, 8.681], [3.08, 9.287, 11.87], [9.225, 8.338, 9.734], [9.756, 8.46, 12.424], [7.7, 6.929, 12.599], [5.883, 2.826, 10.9], [10.032, 4.21, 10.25], [0.935, 9.206, 10.6], [1.498, 8.148, 5.082], [10.365, 4.466, 8.669], [6.556, 3.509, 14.804], [6.758, 9.815, 5.451], [2.825, 8.132, 7.292], [5.58, 3.582, 9.502], [8.307, 6.558, 7.962], [2.994, 7.885, 5.685], [3.903, 8.103, 9.682], [2.819, 0.438, 9.757], [4.2, 5.088, 11.421], [8.932, 0.849, 6.501], [0.794, 7.754, 14.35], [9.318, 9.075, 5.184], [3.603, 5.219, 6.762], [0.397, 2.699, 6.754], [4.455, 2.186, 7.149], [5.073, 0.924, 6.312], [4.269, 4.52, 9.903], [3.285, 6.48, 11.631], [5.297, 2.321, 8.548], [10.45, 8.149, 7.291], [1.056, 3.74, 7.863], [5.395, 8.107, 11.85], [9.045, 8.014, 8.121], [8.076, 9.159, 7.543], [1.712, 5.641, 22.731], [1.8, 5.424, 14.633], [8.708, 5.641, 22.728], [8.595, 8.682, 17.19], [3.404, 7.157, 16.985], [3.51, 5.851, 18.65], [8.972, 7.113, 18.544], [6.75, 0.464, 18.731], [8.701, 2.831, 22.787], [1.706, 0.39, 22.737], [-0.041, 1.682, 22.365], [-0.037, 0.429, 20.782], [8.619, 3.447, 17.274], [8.714, 9.52, 21.268], [8.712, 0.392, 22.739], [-0.042, 3.155, 20.979], [3.46, 6.93, 22.364], [6.053, 5.03, 14.74], [5.25, 7.012, 18.67], [5.209, 8.08, 22.791], [7.055, 6.021, 18.636], [5.205, 0.39, 22.724], [1.819, 8.38, 17.472], [6.967, 0.423, 20.781], [1.71, 4.268, 21.26], [8.752, 4.565, 19.106], [1.498, 2.572, 15.361], [1.757, 9.721, 19.119], [5.26, 3.144, 17.63], [5.145, 9.695, 19.077], [8.705, 4.266, 21.262], [6.946, 5.677, 20.781], [0.08, 5.769, 18.603], [3.42, 0.582, 18.62], [0.062, 9.484, 17.205], [5.203, 4.27, 21.264], [1.712, 2.832, 22.788], [7.081, 7.331, 17.004], [1.71, 8.083, 22.789], [5.231, 8.007, 15.158], [0.565, 6.798, 16.708], [7.18, 2.218, 17.959], [6.964, 8.401, 20.979], [9.661, 1.675, 17.361], [5.205, 5.638, 22.742], [8.647, 9.949, 19.031], [3.448, 0.421, 20.776], [1.734, 7.062, 18.963], [5.21, 9.512, 21.26], [5.202, 2.831, 22.788], [1.797, 4.512, 19.072], [3.461, 8.397, 20.971], [6.51, 2.971, 13.263], [3.455, 1.681, 22.357], [1.888, 3.222, 17.165], [3.457, 3.145, 20.963], [5.153, 4.529, 19.18], [6.959, 6.93, 22.365], [-0.037, 8.401, 20.969], [-0.036, 5.678, 20.776], [6.952, 3.151, 20.969], [0.034, 0.439, 18.631], [-0.038, 6.934, 22.359], [1.711, 9.518, 21.262], [3.464, 5.674, 20.78], [5.191, 8.402, 17.061], [0.016, 4.273, 17.204], [1.588, 1.722, 18.58], [6.955, 1.684, 22.36], [8.715, 8.08, 22.791], [3.568, 1.988, 17.175], [6.889, 4.639, 17.26], [4.007, 5.947, 15.106], [8.896, 8.612, 15.129], [7.44, 6.765, 14.767], [6.758, 6.852, 9.993], [3.57, 4.516, 17.069], [3.564, 1.368, 14.989], [8.639, 4.556, 12.846], [5.344, 9.728, 13.484], [0.9, 6.796, 12.097], [9.958, 1.572, 15.005], [5.094, 1.69, 19.058], [3.414, 9.712, 17.068], [1.452, 3.607, 13.267], [5.541, 2.617, 15.681]]}, "run_times": ["melt and quench of 2 cells with the learned potential PET-MAD, 64 runs (158 atoms): 2,185 to 5,118 s each on 4 vCPUs (AMD EPYC, Intel Xeon).", "r²SCAN relaxation, 128 runs (158 atoms): 114 to 1,376 s each on 16 vCPUs (AMD EPYC, Intel Xeon).", "HSE06 single point, 4 runs (158 atoms): 381 to 628 s each on 16 vCPUs (AMD EPYC)."]}